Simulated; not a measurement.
{"material": "amorphous Ga₀.₇Tb₀.₃O₁.₅ on 4H-SiC", "family": "amorphous insulators on GaN and silicon carbide", "design": {"channel": "4H-SiC", "host": "Ga", "guest": "Tb", "share": 0.3, "nitrogen": 0}, "what": "one periodic stack of amorphous Ga₀.₇Tb₀.₃O₁.₅ and 4H-SiC(0001), with two interfaces", "formula": "Ga28Tb12C120H24O72Si120", "method": "Quenched from the melt with the learned potential PET-MAD, and partly relaxed in r²SCAN (our DFT code) with the channel's inner planes held. The barriers use this stack's line-up, HSE06 edges for the channel, and dielectric-dependent PBE0 edges for the vibrating glass. The channel is two mirrored halves, whose backs are capped with hydrogen and face each other across a gap.", "check_against_measurements": {"summary": "Barriers for holes were compared with 18 photoemission values from three groups, mostly of simple oxides on GaN. A change of insulator within one group's values was 0.63 eV off, against 1.03 eV for predicting no change, but among the metal oxides alone it was hardly better than predicting no change. Barriers for electrons failed the same check (1.6 eV off, no better than no change), and oxynitrides, the interface's own dipole and the other properties are unchecked.", "properties": {"barrier for holes": {"bar": "missed, with an error in a change of 0.63 eV, where 0.5 was allowed and predicting no change gives 1.03", "least_change_taken_as_resolved": "0.65 eV"}}, "failed": {"barrier for electrons": "an error in a change of 1.63 eV, against a bar of 0.50 and 1.60 for predicting no change"}}, "known_limit": "Against 12 measured cases on GaN and SiC, ten of this method's conduction edges were within about 0.8 eV, as often high as low. MgO's was about 3 eV too low, and that of an oxide of Al and Ti 1.5 eV too high. So a change in the barrier for electrons between insulators was no better than predicting none. Where our DFT code holds a lanthanide's 4f shell in the core, it uses pslibrary's PAW files with an added f projector. That projector was set by agreement with VASP, so a repeat in VASP isn't wholly independent.", "caveats": ["The learned potential treated Tb as Y. DFT has Tb with its 4f shell in the core, so the edges leave out any 4f levels.", "By our own rule, a cell is partly crystallised if its cations' strongest Bragg peak is over half a perfect crystal's. Glassy ones have 0.15 to 0.4 of it, and some lie between.", "The hybrid's gaps of these glasses can miss those of real films by about 2 eV either way. Silica's is 9.9 eV against a measured 8.9 (Afanas'ev and Stesmans, 2000), and MgO's barriers on GaN are 2.3 eV for holes and 0.1 for electrons, against a measured 1.2 and 2.8 (Supardan and colleagues, 2019)."], "quench_ps": 13.8, "partly_crystallised": false, "strongest_bragg_peak_of_the_cations": 0.222, "barriers_ev": {"electrons": -0.124, "holes": 2.091}, "r2scan_gap_at_one_k_point_ev": 2.306, "largest_force_left_ev_angstrom": 0.053, "structure_from_learned_potential": {"lattice_angstrom": [[9.228, 5.328, 0.0], [-9.228, 5.328, 0.0], [0.0, 0.0, 44.374]], "sites_fractional": [["Si", 0.0009, 0.4996, 0.6172], ["Si", 0.1668, 0.8314, 0.6174], ["Si", 0.0018, 0.999, 0.6187], ["Si", 0.1681, 0.3333, 0.6171], ["Si", 0.3316, 0.6634, 0.617], ["Si", 0.3314, 0.1661, 0.6166], ["Si", 0.4994, 0.4971, 0.6173], ["Si", 0.665, 0.8332, 0.6185], ["Si", 0.5033, 0.0042, 0.6173], ["Si", 0.6654, 0.3331, 0.6168], ["Si", 0.8326, 0.6658, 0.6175], ["Si", 0.8346, 0.1663, 0.6188], ["C", 0.1665, 0.6661, 0.603], ["C", 0.3332, 0.9996, 0.6037], ["C", 0.1653, 0.1657, 0.6034], ["C", 0.3345, 0.4992, 0.603], ["C", 0.4985, 0.8337, 0.6041], ["C", 0.4986, 0.3312, 0.6026], ["C", 0.666, 0.6656, 0.6039], ["C", 0.8348, 0.9994, 0.6044], ["C", 0.6691, 0.1681, 0.6034], ["C", 0.8336, 0.4997, 0.6037], ["C", 0.0003, 0.8322, 0.6038], ["C", 0.001, 0.3332, 0.6039], ["Si", 0.1666, 0.6667, 0.5607], ["Si", 0.3332, 0.9998, 0.5609], ["Si", 0.166, 0.1664, 0.5608], ["Si", 0.3336, 0.4999, 0.5607], ["Si", 0.4998, 0.8335, 0.5612], ["Si", 0.4995, 0.3329, 0.5605], ["Si", 0.6666, 0.6666, 0.5611], ["Si", 0.8338, 1.0, 0.5615], ["Si", 0.6672, 0.1668, 0.5609], ["Si", 0.8334, 0.5, 0.5609], ["Si", 0.9998, 0.8331, 0.5611], ["Si", 0.0, 0.3331, 0.5611], ["C", 0.1667, 0.5, 0.5468], ["C", 0.3333, 0.8333, 0.5468], ["C", 0.1667, 1.0, 0.5468], ["C", 0.3333, 0.3333, 0.5468], ["C", 0.5, 0.6667, 0.5468], ["C", 0.5, 0.1667, 0.5468], ["C", 0.6667, 0.5, 0.5468], ["C", 0.8333, 0.8333, 0.5468], ["C", 0.6667, 1.0, 0.5468], ["C", 0.8333, 0.3333, 0.5468], ["C", 0.0, 0.6667, 0.5468], ["C", 0.0, 0.1667, 0.5468], ["Si", 0.1667, 0.5, 0.5041], ["Si", 0.3333, 0.8333, 0.5041], ["Si", 0.1667, 1.0, 0.5041], ["Si", 0.3333, 0.3333, 0.5041], ["Si", 0.5, 0.6667, 0.5041], ["Si", 0.5, 0.1667, 0.5041], ["Si", 0.6667, 0.5, 0.5041], ["Si", 0.8333, 0.8333, 0.5041], ["Si", 0.6667, 1.0, 0.5041], ["Si", 0.8333, 0.3333, 0.5041], ["Si", 0.0, 0.6667, 0.5041], ["Si", 0.0, 0.1667, 0.5041], ["C", 0.1667, 0.6667, 0.4899], ["C", 0.3333, 0.0, 0.4899], ["C", 0.1667, 0.1667, 0.4899], ["C", 0.3333, 0.5, 0.4899], ["C", 0.5, 0.8333, 0.4899], ["C", 0.5, 0.3333, 0.4899], ["C", 0.6667, 0.6667, 0.4899], ["C", 0.8333, 0.0, 0.4899], ["C", 0.6667, 0.1667, 0.4899], ["C", 0.8333, 0.5, 0.4899], ["C", 0.0, 0.8333, 0.4899], ["C", 0.0, 0.3333, 0.4899], ["Si", 0.1667, 0.6667, 0.4473], ["Si", 0.3333, 0.0, 0.4473], ["Si", 0.1667, 0.1667, 0.4473], ["Si", 0.3333, 0.5, 0.4473], ["Si", 0.5, 0.8333, 0.4473], ["Si", 0.5, 0.3333, 0.4473], ["Si", 0.6667, 0.6667, 0.4473], ["Si", 0.8333, 0.0, 0.4473], ["Si", 0.6667, 0.1667, 0.4473], ["Si", 0.8333, 0.5, 0.4473], ["Si", 0.0, 0.8333, 0.4473], ["Si", 0.0, 0.3333, 0.4473], ["C", 1.0, 0.5, 0.4333], ["C", 0.1667, 0.8333, 0.4333], ["C", 0.0, 0.0, 0.4333], ["C", 0.1667, 0.3333, 0.4333], ["C", 0.3333, 0.6667, 0.4333], ["C", 0.3333, 0.1667, 0.4333], ["C", 0.5, 0.5, 0.4333], ["C", 0.6667, 0.8333, 0.4333], ["C", 0.5, 1.0, 0.4333], ["C", 0.6667, 0.3333, 0.4333], ["C", 0.8333, 0.6667, 0.4333], ["C", 0.8333, 0.1667, 0.4333], ["Si", 1.0, 0.5, 0.3906], ["Si", 0.1667, 0.8333, 0.3906], ["Si", 0.0, 0.0, 0.3906], ["Si", 0.1667, 0.3333, 0.3906], ["Si", 0.3333, 0.6667, 0.3906], ["Si", 0.3333, 0.1667, 0.3906], ["Si", 0.5, 0.5, 0.3906], ["Si", 0.6667, 0.8333, 0.3906], ["Si", 0.5, 1.0, 0.3906], ["Si", 0.6667, 0.3333, 0.3906], ["Si", 0.8333, 0.6667, 0.3906], ["Si", 0.8333, 0.1667, 0.3906], ["C", 0.1667, 0.6667, 0.3764], ["C", 0.3333, 0.0, 0.3764], ["C", 0.1667, 0.1667, 0.3764], ["C", 0.3333, 0.5, 0.3764], ["C", 0.5, 0.8333, 0.3764], ["C", 0.5, 0.3333, 0.3764], ["C", 0.6667, 0.6667, 0.3764], ["C", 0.8333, 0.0, 0.3764], ["C", 0.6667, 0.1667, 0.3764], ["C", 0.8333, 0.5, 0.3764], ["C", 0.0, 0.8333, 0.3764], ["C", 0.0, 0.3333, 0.3764], ["H", 0.1667, 0.6667, 0.3523], ["H", 0.3333, 0.0, 0.3523], ["H", 0.1667, 0.1667, 0.3523], ["H", 0.3333, 0.5, 0.3523], ["H", 0.5, 0.8333, 0.3523], ["H", 0.5, 0.3333, 0.3523], ["H", 0.6667, 0.6667, 0.3523], ["H", 0.8333, 0.0, 0.3523], ["H", 0.6667, 0.1667, 0.3523], ["H", 0.8333, 0.5, 0.3523], ["H", 0.0, 0.8333, 0.3523], ["H", 0.0, 0.3333, 0.3523], ["Si", 0.9996, 0.5046, 0.0005], ["Si", 0.1684, 0.8382, 0.9987], ["Si", 0.0025, 0.0057, 0.9993], ["Si", 0.1621, 0.3345, 0.0002], ["Si", 0.3351, 0.6681, 0.9992], ["Si", 0.3355, 0.1741, 0.9986], ["Si", 0.5052, 0.5049, 0.0003], ["Si", 0.6682, 0.8396, 0.0006], ["Si", 0.4992, 0.9992, 0.9992], ["Si", 0.6667, 0.3345, 1.0], ["Si", 0.835, 0.6692, 0.0006], ["Si", 0.8347, 0.1704, 0.9985], ["C", 0.1685, 0.6705, 0.0131], ["C", 0.3339, 0.0038, 0.013], ["C", 0.1677, 0.1705, 0.0139], ["C", 0.3338, 0.501, 0.0135], ["C", 0.4998, 0.8338, 0.0142], ["C", 0.5019, 0.3372, 0.0142], ["C", 0.6701, 0.6728, 0.014], ["C", 0.8348, 0.0049, 0.0137], ["C", 0.667, 0.1665, 0.0132], ["C", 0.8337, 0.5027, 0.0146], ["C", 0.002, 0.8368, 0.0135], ["C", 0.997, 0.3366, 0.0141], ["Si", 0.1672, 0.6675, 0.0564], ["Si", 0.3332, 0.0007, 0.0561], ["Si", 0.1671, 0.1673, 0.0564], ["Si", 0.3334, 0.5, 0.0564], ["Si", 0.4998, 0.8333, 0.0567], ["Si", 0.5, 0.3337, 0.0566], ["Si", 0.6674, 0.6678, 0.0569], ["Si", 0.8336, 0.0012, 0.0565], ["Si", 0.6668, 0.1663, 0.0562], ["Si", 0.8333, 0.5003, 0.0569], ["Si", 0.0007, 0.8342, 0.0564], ["Si", 0.9989, 0.3336, 0.0567], ["C", 0.1667, 0.5, 0.0708], ["C", 0.3333, 0.8333, 0.0708], ["C", 0.1667, 1.0, 0.0708], ["C", 0.3333, 0.3333, 0.0708], ["C", 0.5, 0.6667, 0.0708], ["C", 0.5, 0.1667, 0.0708], ["C", 0.6667, 0.5, 0.0708], ["C", 0.8333, 0.8333, 0.0708], ["C", 0.6667, 1.0, 0.0708], ["C", 0.8333, 0.3333, 0.0708], ["C", 0.0, 0.6667, 0.0708], ["C", 0.0, 0.1667, 0.0708], ["Si", 0.1667, 0.5, 0.1135], ["Si", 0.3333, 0.8333, 0.1135], ["Si", 0.1667, 1.0, 0.1135], ["Si", 0.3333, 0.3333, 0.1135], ["Si", 0.5, 0.6667, 0.1135], ["Si", 0.5, 0.1667, 0.1135], ["Si", 0.6667, 0.5, 0.1135], ["Si", 0.8333, 0.8333, 0.1135], ["Si", 0.6667, 1.0, 0.1135], ["Si", 0.8333, 0.3333, 0.1135], ["Si", 0.0, 0.6667, 0.1135], ["Si", 0.0, 0.1667, 0.1135], ["C", 0.1667, 0.6667, 0.1277], ["C", 0.3333, 0.0, 0.1277], ["C", 0.1667, 0.1667, 0.1277], ["C", 0.3333, 0.5, 0.1277], ["C", 0.5, 0.8333, 0.1277], ["C", 0.5, 0.3333, 0.1277], ["C", 0.6667, 0.6667, 0.1277], ["C", 0.8333, 0.0, 0.1277], ["C", 0.6667, 0.1667, 0.1277], ["C", 0.8333, 0.5, 0.1277], ["C", 0.0, 0.8333, 0.1277], ["C", 0.0, 0.3333, 0.1277], ["Si", 0.1667, 0.6667, 0.1702], ["Si", 0.3333, 0.0, 0.1702], ["Si", 0.1667, 0.1667, 0.1702], ["Si", 0.3333, 0.5, 0.1702], ["Si", 0.5, 0.8333, 0.1702], ["Si", 0.5, 0.3333, 0.1702], ["Si", 0.6667, 0.6667, 0.1702], ["Si", 0.8333, 0.0, 0.1702], ["Si", 0.6667, 0.1667, 0.1702], ["Si", 0.8333, 0.5, 0.1702], ["Si", 0.0, 0.8333, 0.1702], ["Si", 0.0, 0.3333, 0.1702], ["C", 1.0, 0.5, 0.1843], ["C", 0.1667, 0.8333, 0.1843], ["C", 0.0, 0.0, 0.1843], ["C", 0.1667, 0.3333, 0.1843], ["C", 0.3333, 0.6667, 0.1843], ["C", 0.3333, 0.1667, 0.1843], ["C", 0.5, 0.5, 0.1843], ["C", 0.6667, 0.8333, 0.1843], ["C", 0.5, 1.0, 0.1843], ["C", 0.6667, 0.3333, 0.1843], ["C", 0.8333, 0.6667, 0.1843], ["C", 0.8333, 0.1667, 0.1843], ["Si", 1.0, 0.5, 0.227], ["Si", 0.1667, 0.8333, 0.227], ["Si", 0.0, 0.0, 0.227], ["Si", 0.1667, 0.3333, 0.227], ["Si", 0.3333, 0.6667, 0.227], ["Si", 0.3333, 0.1667, 0.227], ["Si", 0.5, 0.5, 0.227], ["Si", 0.6667, 0.8333, 0.227], ["Si", 0.5, 1.0, 0.227], ["Si", 0.6667, 0.3333, 0.227], ["Si", 0.8333, 0.6667, 0.227], ["Si", 0.8333, 0.1667, 0.227], ["C", 0.1667, 0.6667, 0.2412], ["C", 0.3333, 0.0, 0.2412], ["C", 0.1667, 0.1667, 0.2412], ["C", 0.3333, 0.5, 0.2412], ["C", 0.5, 0.8333, 0.2412], ["C", 0.5, 0.3333, 0.2412], ["C", 0.6667, 0.6667, 0.2412], ["C", 0.8333, 0.0, 0.2412], ["C", 0.6667, 0.1667, 0.2412], ["C", 0.8333, 0.5, 0.2412], ["C", 0.0, 0.8333, 0.2412], ["C", 0.0, 0.3333, 0.2412], ["H", 0.1667, 0.6667, 0.2653], ["H", 0.3333, 0.0, 0.2653], ["H", 0.1667, 0.1667, 0.2653], ["H", 0.3333, 0.5, 0.2653], ["H", 0.5, 0.8333, 0.2653], ["H", 0.5, 0.3333, 0.2653], ["H", 0.6667, 0.6667, 0.2653], ["H", 0.8333, 0.0, 0.2653], ["H", 0.6667, 0.1667, 0.2653], ["H", 0.8333, 0.5, 0.2653], ["H", 0.0, 0.8333, 0.2653], ["H", 0.0, 0.3333, 0.2653], ["O", 0.3767, 0.2389, 0.7856], ["O", 0.8192, 0.044, 0.9006], ["Ga", 0.4455, 0.7624, 0.8467], ["Ga", 0.5303, 0.1789, 0.6802], ["O", 0.6991, 0.7548, 0.8551], ["Ga", 0.1553, 0.4801, 0.6785], ["O", 0.1425, 0.3395, 0.964], ["Tb", 0.8557, 0.48, 0.808], ["O", 0.306, 0.7571, 0.7824], ["O", 0.0146, 0.1065, 0.7602], ["O", 0.1814, 0.9272, 0.7602], ["Ga", 0.1733, 0.0052, 0.6813], ["O", 0.751, 0.6183, 0.8026], ["O", 0.8374, 0.1685, 0.6549], ["O", 0.4943, 0.3218, 0.7], ["O", 0.8488, 0.1729, 0.96], ["O", 0.1797, 0.3412, 0.6543], ["O", 0.6555, 0.3358, 0.6538], ["O", 0.3436, 0.668, 0.962], ["Ga", 0.685, 0.1535, 0.7808], ["O", 0.7917, 0.5466, 0.8546], ["O", 0.0234, 0.6764, 0.9021], ["O", 0.832, 0.3566, 0.9092], ["O", 0.0104, 0.5064, 0.6545], ["O", 0.9764, 0.612, 0.7583], ["Ga", 0.3337, 0.3321, 0.6798], ["O", 0.1183, 0.4307, 0.9105], ["Ga", 0.456, 0.1832, 0.8168], ["Ga", 0.2737, 0.2208, 0.8666], ["Tb", 0.1769, 0.4618, 0.8634], ["O", 0.6651, 0.5155, 0.9115], ["O", 0.2604, 0.7032, 0.8585], ["O", 0.9684, 0.4387, 0.8475], ["Ga", 0.8487, 0.9915, 0.9402], ["O", 0.8322, 0.661, 0.6552], ["O", 0.8438, 0.3179, 0.7655], ["O", 0.4079, 0.577, 0.837], ["Ga", 0.8317, 0.9754, 0.7534], ["Ga", 0.9981, 0.6534, 0.6805], ["O", 0.5213, 0.5208, 0.9637], ["O", 0.2035, 0.1775, 0.7083], ["Tb", 0.162, 0.5817, 0.7493], ["Ga", 0.8506, 0.7332, 0.8351], ["O", 0.6801, 0.9701, 0.7753], ["Ga", 0.6809, 0.6022, 0.7646], ["Ga", 0.9065, 0.5051, 0.8799], ["O", 0.828, 0.7935, 0.7498], ["O", 0.4961, 0.4799, 0.6542], ["Ga", 0.9747, 0.3522, 0.9384], ["Tb", 0.6422, 0.083, 0.8829], ["Ga", 0.8315, 0.1816, 0.6952], ["Tb", 0.1643, 0.8493, 0.8637], ["Tb", 0.368, 0.8306, 0.6852], ["Tb", 0.355, 0.0408, 0.9296], ["Ga", 0.1076, 0.2549, 0.7342], ["Ga", 0.0048, 0.7928, 0.7453], ["Ga", 0.6637, 0.3542, 0.9249], ["O", 0.1662, 0.8289, 0.6552], ["Ga", 0.6558, 0.4927, 0.6813], ["O", 0.9995, 0.0122, 0.963], ["Ga", 0.4879, 0.8168, 0.9379], ["O", 0.35, 0.0215, 0.6998], ["O", 0.1607, 0.8335, 0.9608], ["O", 0.3396, 0.3877, 0.8901], ["O", 0.0244, 0.8296, 0.703], ["O", 0.5074, 0.0184, 0.6545], ["O", 0.3169, 0.993, 0.8252], ["O", 0.4511, 0.3108, 0.8439], ["O", 0.456, 0.9119, 0.9069], ["O", 0.3402, 0.1825, 0.9623], ["O", 0.6518, 0.2363, 0.8142], ["Ga", 0.2083, 0.8567, 0.7964], ["O", 0.8024, 0.0108, 0.7129], ["O", 0.438, 0.7659, 0.7275], ["O", 0.5768, 0.947, 0.8443], ["O", 0.4901, 0.9798, 0.9627], ["O", 0.017, 0.33, 0.7079], ["O", 0.3093, 0.4737, 0.7033], ["O", 0.1946, 0.4063, 0.7625], ["O", 0.8327, 0.8236, 0.9192], ["O", 0.9781, 0.896, 0.8568], ["O", 0.153, 0.6404, 0.7017], ["O", 0.835, 0.6625, 0.963], ["Tb", 0.3795, 0.1591, 0.7423], ["O", 0.5382, 0.1988, 0.9032], ["Ga", 0.8328, 0.8921, 0.881], ["Ga", 0.4712, 0.6051, 0.7242], ["O", 0.6614, 0.8329, 0.6546], ["O", 0.6352, 0.6329, 0.7049], ["O", 0.6727, 0.3301, 0.9642], ["O", 0.0129, 0.9911, 0.656], ["O", 0.5004, 0.5846, 0.7643], ["Ga", 0.9993, 0.6798, 0.9426], ["Ga", 0.6727, 0.6607, 0.9364], ["Ga", 0.7818, 0.3954, 0.7341], ["O", 0.0417, 0.7356, 0.8187], ["O", 0.6867, 0.2177, 0.7082], ["O", 0.5018, 0.0584, 0.762], ["O", 0.6501, 0.4203, 0.7554], ["O", 0.1776, 0.2773, 0.8389], ["O", 0.5189, 0.6773, 0.9157], ["Ga", 0.4816, 0.8743, 0.7633], ["O", 0.2408, 0.058, 0.8875], ["Tb", 0.8124, 0.8409, 0.687], ["O", 0.3222, 0.1649, 0.6541], ["Tb", 0.5622, 0.5248, 0.8686], ["Tb", 0.3275, 0.4007, 0.8009], ["Tb", 0.3247, 0.4648, 0.9338], ["O", 0.6699, 0.8506, 0.9623], ["O", 0.317, 0.6515, 0.6538], ["O", 0.9958, 0.5122, 0.9624], ["O", 0.8288, 0.5214, 0.7017]]}, "structure_after_r2scan": {"lattice_angstrom": [[9.228, 5.328, 0.0], [-9.228, 5.328, 0.0], [0.0, 0.0, 44.374]], "sites_fractional": [["Si", 0.9998, 0.4977, 0.6171], ["Si", 0.1662, 0.8297, 0.6174], ["Si", 0.0012, 0.9971, 0.6188], ["Si", 0.1673, 0.3316, 0.6171], ["Si", 0.3303, 0.6611, 0.6169], ["Si", 0.3307, 0.1645, 0.6165], ["Si", 0.4986, 0.4956, 0.6174], ["Si", 0.6638, 0.8315, 0.6188], ["Si", 0.5026, 0.0029, 0.6173], ["Si", 0.6648, 0.3315, 0.6168], ["Si", 0.8319, 0.6641, 0.6175], ["Si", 0.8338, 0.1647, 0.619], ["C", 0.1655, 0.6644, 0.6029], ["C", 0.3325, 0.9982, 0.6037], ["C", 0.1646, 0.1642, 0.6035], ["C", 0.3337, 0.4974, 0.603], ["C", 0.4977, 0.8322, 0.6042], ["C", 0.4981, 0.33, 0.6027], ["C", 0.6653, 0.6645, 0.6041], ["C", 0.8338, 0.9978, 0.6047], ["C", 0.6687, 0.1669, 0.6035], ["C", 0.8328, 0.4982, 0.6037], ["C", 0.9996, 0.8307, 0.6038], ["C", 0.0001, 0.3315, 0.604], ["Si", 0.1664, 0.6664, 0.5607], ["Si", 0.3331, 0.9995, 0.5609], ["Si", 0.1658, 0.1662, 0.5608], ["Si", 0.3336, 0.4996, 0.5607], ["Si", 0.4996, 0.8332, 0.5612], ["Si", 0.4994, 0.3326, 0.5606], ["Si", 0.6664, 0.6663, 0.5612], ["Si", 0.8337, 0.9997, 0.5616], ["Si", 0.6672, 0.1667, 0.561], ["Si", 0.8333, 0.4997, 0.5609], ["Si", 0.9997, 0.8328, 0.5611], ["Si", 0.9999, 0.3328, 0.5611], ["C", 0.1667, 0.5, 0.5468], ["C", 0.3333, 0.8333, 0.5468], ["C", 0.1667, 1.0, 0.5468], ["C", 0.3333, 0.3333, 0.5468], ["C", 0.5, 0.6667, 0.5468], ["C", 0.5, 0.1667, 0.5468], ["C", 0.6667, 0.5, 0.5468], ["C", 0.8333, 0.8333, 0.5468], ["C", 0.6667, 1.0, 0.5468], ["C", 0.8333, 0.3333, 0.5468], ["C", 0.0, 0.6667, 0.5468], ["C", 0.0, 0.1667, 0.5468], ["Si", 0.1667, 0.5, 0.5041], ["Si", 0.3333, 0.8333, 0.5041], ["Si", 0.1667, 1.0, 0.5041], ["Si", 0.3333, 0.3333, 0.5041], ["Si", 0.5, 0.6667, 0.5041], ["Si", 0.5, 0.1667, 0.5041], ["Si", 0.6667, 0.5, 0.5041], ["Si", 0.8333, 0.8333, 0.5041], ["Si", 0.6667, 1.0, 0.5041], ["Si", 0.8333, 0.3333, 0.5041], ["Si", 0.0, 0.6667, 0.5041], ["Si", 0.0, 0.1667, 0.5041], ["C", 0.1667, 0.6667, 0.4899], ["C", 0.3333, 0.0, 0.4899], ["C", 0.1667, 0.1667, 0.4899], ["C", 0.3333, 0.5, 0.4899], ["C", 0.5, 0.8333, 0.4899], ["C", 0.5, 0.3333, 0.4899], ["C", 0.6667, 0.6667, 0.4899], ["C", 0.8333, 0.0, 0.4899], ["C", 0.6667, 0.1667, 0.4899], ["C", 0.8333, 0.5, 0.4899], ["C", 0.0, 0.8333, 0.4899], ["C", 0.0, 0.3333, 0.4899], ["Si", 0.1667, 0.6667, 0.4473], ["Si", 0.3333, 0.0, 0.4473], ["Si", 0.1667, 0.1667, 0.4473], ["Si", 0.3333, 0.5, 0.4473], ["Si", 0.5, 0.8333, 0.4473], ["Si", 0.5, 0.3333, 0.4473], ["Si", 0.6667, 0.6667, 0.4473], ["Si", 0.8333, 0.0, 0.4473], ["Si", 0.6667, 0.1667, 0.4473], ["Si", 0.8333, 0.5, 0.4473], ["Si", 0.0, 0.8333, 0.4473], ["Si", 0.0, 0.3333, 0.4473], ["C", 1.0, 0.5, 0.4333], ["C", 0.1667, 0.8333, 0.4333], ["C", 0.0, 0.0, 0.4333], ["C", 0.1667, 0.3333, 0.4333], ["C", 0.3333, 0.6667, 0.4333], ["C", 0.3333, 0.1667, 0.4333], ["C", 0.5, 0.5, 0.4333], ["C", 0.6667, 0.8333, 0.4333], ["C", 0.5, 1.0, 0.4333], ["C", 0.6667, 0.3333, 0.4333], ["C", 0.8333, 0.6667, 0.4333], ["C", 0.8333, 0.1667, 0.4333], ["Si", 1.0, 0.5, 0.3906], ["Si", 0.1667, 0.8333, 0.3906], ["Si", 0.0, 0.0, 0.3906], ["Si", 0.1667, 0.3333, 0.3906], ["Si", 0.3333, 0.6667, 0.3906], ["Si", 0.3333, 0.1667, 0.3906], ["Si", 0.5, 0.5, 0.3906], ["Si", 0.6667, 0.8333, 0.3906], ["Si", 0.5, 1.0, 0.3906], ["Si", 0.6667, 0.3333, 0.3906], ["Si", 0.8333, 0.6667, 0.3906], ["Si", 0.8333, 0.1667, 0.3906], ["C", 0.1667, 0.6667, 0.3764], ["C", 0.3333, 0.0, 0.3764], ["C", 0.1667, 0.1667, 0.3764], ["C", 0.3333, 0.5, 0.3764], ["C", 0.5, 0.8333, 0.3764], ["C", 0.5, 0.3333, 0.3764], ["C", 0.6667, 0.6667, 0.3764], ["C", 0.8333, 0.0, 0.3764], ["C", 0.6667, 0.1667, 0.3764], ["C", 0.8333, 0.5, 0.3764], ["C", 0.0, 0.8333, 0.3764], ["C", 0.0, 0.3333, 0.3764], ["H", 0.1667, 0.6667, 0.3523], ["H", 0.3333, 0.0, 0.3523], ["H", 0.1667, 0.1667, 0.3523], ["H", 0.3333, 0.5, 0.3523], ["H", 0.5, 0.8333, 0.3523], ["H", 0.5, 0.3333, 0.3523], ["H", 0.6667, 0.6667, 0.3523], ["H", 0.8333, 0.0, 0.3523], ["H", 0.6667, 0.1667, 0.3523], ["H", 0.8333, 0.5, 0.3523], ["H", 0.0, 0.8333, 0.3523], ["H", 0.0, 0.3333, 0.3523], ["Si", 0.9988, 0.5026, 0.0008], ["Si", 0.1672, 0.836, 0.999], ["Si", 0.0018, 0.004, 0.9995], ["Si", 0.1612, 0.3329, 0.0007], ["Si", 0.3345, 0.6661, 0.9993], ["Si", 0.3349, 0.1734, 0.9988], ["Si", 0.5055, 0.5034, 0.0009], ["Si", 0.6675, 0.8378, 0.0008], ["Si", 0.4988, 0.9976, 0.9994], ["Si", 0.6661, 0.3328, 0.0004], ["Si", 0.8345, 0.6675, 0.001], ["Si", 0.834, 0.1685, 0.9989], ["C", 0.1681, 0.6688, 0.0133], ["C", 0.3333, 0.0027, 0.0129], ["C", 0.167, 0.169, 0.0141], ["C", 0.3335, 0.4994, 0.0137], ["C", 0.4993, 0.8323, 0.0143], ["C", 0.5017, 0.3356, 0.0145], ["C", 0.6701, 0.6718, 0.0143], ["C", 0.8342, 0.0031, 0.0139], ["C", 0.6664, 0.165, 0.0134], ["C", 0.833, 0.5011, 0.0147], ["C", 0.0013, 0.8356, 0.0137], ["C", 0.9964, 0.3351, 0.0144], ["Si", 0.1671, 0.6672, 0.0564], ["Si", 0.3331, 0.0004, 0.056], ["Si", 0.167, 0.167, 0.0565], ["Si", 0.3333, 0.4996, 0.0564], ["Si", 0.4997, 0.833, 0.0567], ["Si", 0.4999, 0.3333, 0.0567], ["Si", 0.6674, 0.6677, 0.0569], ["Si", 0.8334, 0.0009, 0.0565], ["Si", 0.6667, 0.166, 0.0563], ["Si", 0.8332, 0.5, 0.0569], ["Si", 0.0006, 0.8339, 0.0564], ["Si", 0.9986, 0.3333, 0.0568], ["C", 0.1667, 0.5, 0.0708], ["C", 0.3333, 0.8333, 0.0708], ["C", 0.1667, 1.0, 0.0708], ["C", 0.3333, 0.3333, 0.0708], ["C", 0.5, 0.6667, 0.0708], ["C", 0.5, 0.1667, 0.0708], ["C", 0.6667, 0.5, 0.0708], ["C", 0.8333, 0.8333, 0.0708], ["C", 0.6667, 1.0, 0.0708], ["C", 0.8333, 0.3333, 0.0708], ["C", 0.0, 0.6667, 0.0708], ["C", 0.0, 0.1667, 0.0708], ["Si", 0.1667, 0.5, 0.1135], ["Si", 0.3333, 0.8333, 0.1135], ["Si", 0.1667, 1.0, 0.1135], ["Si", 0.3333, 0.3333, 0.1135], ["Si", 0.5, 0.6667, 0.1135], ["Si", 0.5, 0.1667, 0.1135], ["Si", 0.6667, 0.5, 0.1135], ["Si", 0.8333, 0.8333, 0.1135], ["Si", 0.6667, 1.0, 0.1135], ["Si", 0.8333, 0.3333, 0.1135], ["Si", 0.0, 0.6667, 0.1135], ["Si", 0.0, 0.1667, 0.1135], ["C", 0.1667, 0.6667, 0.1277], ["C", 0.3333, 0.0, 0.1277], ["C", 0.1667, 0.1667, 0.1277], ["C", 0.3333, 0.5, 0.1277], ["C", 0.5, 0.8333, 0.1277], ["C", 0.5, 0.3333, 0.1277], ["C", 0.6667, 0.6667, 0.1277], ["C", 0.8333, 0.0, 0.1277], ["C", 0.6667, 0.1667, 0.1277], ["C", 0.8333, 0.5, 0.1277], ["C", 0.0, 0.8333, 0.1277], ["C", 0.0, 0.3333, 0.1277], ["Si", 0.1667, 0.6667, 0.1702], ["Si", 0.3333, 0.0, 0.1702], ["Si", 0.1667, 0.1667, 0.1702], ["Si", 0.3333, 0.5, 0.1702], ["Si", 0.5, 0.8333, 0.1702], ["Si", 0.5, 0.3333, 0.1702], ["Si", 0.6667, 0.6667, 0.1702], ["Si", 0.8333, 0.0, 0.1702], ["Si", 0.6667, 0.1667, 0.1702], ["Si", 0.8333, 0.5, 0.1702], ["Si", 0.0, 0.8333, 0.1702], ["Si", 0.0, 0.3333, 0.1702], ["C", 1.0, 0.5, 0.1843], ["C", 0.1667, 0.8333, 0.1843], ["C", 0.0, 0.0, 0.1843], ["C", 0.1667, 0.3333, 0.1843], ["C", 0.3333, 0.6667, 0.1843], ["C", 0.3333, 0.1667, 0.1843], ["C", 0.5, 0.5, 0.1843], ["C", 0.6667, 0.8333, 0.1843], ["C", 0.5, 1.0, 0.1843], ["C", 0.6667, 0.3333, 0.1843], ["C", 0.8333, 0.6667, 0.1843], ["C", 0.8333, 0.1667, 0.1843], ["Si", 1.0, 0.5, 0.227], ["Si", 0.1667, 0.8333, 0.227], ["Si", 0.0, 0.0, 0.227], ["Si", 0.1667, 0.3333, 0.227], ["Si", 0.3333, 0.6667, 0.227], ["Si", 0.3333, 0.1667, 0.227], ["Si", 0.5, 0.5, 0.227], ["Si", 0.6667, 0.8333, 0.227], ["Si", 0.5, 1.0, 0.227], ["Si", 0.6667, 0.3333, 0.227], ["Si", 0.8333, 0.6667, 0.227], ["Si", 0.8333, 0.1667, 0.227], ["C", 0.1667, 0.6667, 0.2412], ["C", 0.3333, 0.0, 0.2412], ["C", 0.1667, 0.1667, 0.2412], ["C", 0.3333, 0.5, 0.2412], ["C", 0.5, 0.8333, 0.2412], ["C", 0.5, 0.3333, 0.2412], ["C", 0.6667, 0.6667, 0.2412], ["C", 0.8333, 0.0, 0.2412], ["C", 0.6667, 0.1667, 0.2412], ["C", 0.8333, 0.5, 0.2412], ["C", 0.0, 0.8333, 0.2412], ["C", 0.0, 0.3333, 0.2412], ["H", 0.1667, 0.6667, 0.2653], ["H", 0.3333, 0.0, 0.2653], ["H", 0.1667, 0.1667, 0.2653], ["H", 0.3333, 0.5, 0.2653], ["H", 0.5, 0.8333, 0.2653], ["H", 0.5, 0.3333, 0.2653], ["H", 0.6667, 0.6667, 0.2653], ["H", 0.8333, 0.0, 0.2653], ["H", 0.6667, 0.1667, 0.2653], ["H", 0.8333, 0.5, 0.2653], ["H", 0.0, 0.8333, 0.2653], ["H", 0.0, 0.3333, 0.2653], ["O", 0.3774, 0.2294, 0.7859], ["O", 0.8186, 0.0378, 0.9008], ["Ga", 0.4472, 0.7524, 0.8464], ["Ga", 0.5292, 0.1758, 0.6798], ["O", 0.6999, 0.7483, 0.8558], ["Ga", 0.1539, 0.4765, 0.6782], ["O", 0.1406, 0.3371, 0.9645], ["Tb", 0.8552, 0.4714, 0.8084], ["O", 0.3045, 0.7487, 0.7827], ["O", 0.0139, 0.1008, 0.7602], ["O", 0.1817, 0.9203, 0.7601], ["Ga", 0.1737, 0.9996, 0.6807], ["O", 0.7485, 0.6095, 0.8034], ["O", 0.8367, 0.1659, 0.6552], ["O", 0.4936, 0.3189, 0.6999], ["O", 0.8485, 0.1696, 0.9604], ["O", 0.1779, 0.3373, 0.6545], ["O", 0.6552, 0.3335, 0.6539], ["O", 0.343, 0.6627, 0.9622], ["Ga", 0.6856, 0.1464, 0.7805], ["O", 0.7934, 0.5395, 0.8552], ["O", 0.0243, 0.6703, 0.9026], ["O", 0.835, 0.3529, 0.91], ["O", 0.0085, 0.503, 0.6545], ["O", 0.9746, 0.6034, 0.7576], ["Ga", 0.3325, 0.328, 0.6794], ["O", 0.1204, 0.4245, 0.9109], ["Ga", 0.4572, 0.1731, 0.8167], ["Ga", 0.2745, 0.2112, 0.8664], ["Tb", 0.1771, 0.4521, 0.8638], ["O", 0.6638, 0.5087, 0.9122], ["O", 0.2633, 0.6937, 0.8587], ["O", 0.9696, 0.4326, 0.8479], ["Ga", 0.8475, 0.9874, 0.9406], ["O", 0.8314, 0.6584, 0.6552], ["O", 0.8437, 0.3115, 0.7654], ["O", 0.41, 0.5675, 0.8371], ["Ga", 0.8314, 0.9688, 0.7535], ["Ga", 0.9976, 0.6502, 0.68], ["O", 0.5236, 0.5194, 0.9644], ["O", 0.2027, 0.1725, 0.708], ["Tb", 0.1642, 0.5752, 0.7487], ["Ga", 0.8513, 0.7266, 0.8354], ["O", 0.6797, 0.9625, 0.7755], ["Ga", 0.6821, 0.5967, 0.7651], ["Ga", 0.9084, 0.4988, 0.8805], ["O", 0.8292, 0.7879, 0.7503], ["O", 0.4952, 0.4777, 0.6544], ["Ga", 0.9792, 0.3489, 0.9393], ["Tb", 0.6415, 0.0757, 0.883], ["Ga", 0.8298, 0.1787, 0.6954], ["Tb", 0.1664, 0.84, 0.8641], ["Tb", 0.3728, 0.8259, 0.6851], ["Tb", 0.3531, 0.0365, 0.9305], ["Ga", 0.1062, 0.2479, 0.7338], ["Ga", 0.0057, 0.7864, 0.7449], ["Ga", 0.6664, 0.349, 0.9254], ["O", 0.1665, 0.8262, 0.6552], ["Ga", 0.6559, 0.4894, 0.681], ["O", 0.9989, 0.0102, 0.9632], ["Ga", 0.4864, 0.81, 0.9382], ["O", 0.349, 0.0154, 0.6996], ["O", 0.1589, 0.8299, 0.9612], ["O", 0.3394, 0.3761, 0.8903], ["O", 0.0247, 0.8254, 0.7028], ["O", 0.5076, 0.0167, 0.6545], ["O", 0.3166, 0.9842, 0.8252], ["O", 0.4518, 0.3004, 0.8439], ["O", 0.4559, 0.9059, 0.9071], ["O", 0.3391, 0.1844, 0.9623], ["O", 0.6533, 0.2287, 0.8142], ["Ga", 0.2073, 0.8492, 0.7963], ["O", 0.7998, 0.0075, 0.7134], ["O", 0.4359, 0.7574, 0.7282], ["O", 0.5746, 0.9377, 0.8443], ["O", 0.4891, 0.9764, 0.9629], ["O", 0.0158, 0.3266, 0.7082], ["O", 0.3082, 0.4695, 0.7034], ["O", 0.1952, 0.3971, 0.7623], ["O", 0.8329, 0.819, 0.9198], ["O", 0.9789, 0.8873, 0.8575], ["O", 0.153, 0.6369, 0.7014], ["O", 0.835, 0.66, 0.9633], ["Tb", 0.3837, 0.1552, 0.7419], ["O", 0.5395, 0.1934, 0.904], ["Ga", 0.8343, 0.8854, 0.8816], ["Ga", 0.4715, 0.5982, 0.7243], ["O", 0.6584, 0.8297, 0.6551], ["O", 0.6364, 0.6286, 0.7052], ["O", 0.671, 0.3256, 0.9646], ["O", 0.0124, 0.9881, 0.6561], ["O", 0.501, 0.5778, 0.7644], ["Ga", 0.9986, 0.6752, 0.9431], ["Ga", 0.6727, 0.6553, 0.9368], ["Ga", 0.7857, 0.3947, 0.7344], ["O", 0.0417, 0.7278, 0.8189], ["O", 0.6842, 0.2135, 0.7084], ["O", 0.501, 0.0503, 0.7624], ["O", 0.6506, 0.4146, 0.7556], ["O", 0.1769, 0.2669, 0.839], ["O", 0.5184, 0.6703, 0.9159], ["Ga", 0.481, 0.8663, 0.7639], ["O", 0.2432, 0.0498, 0.8874], ["Tb", 0.8129, 0.8387, 0.687], ["O", 0.3222, 0.1622, 0.6541], ["Tb", 0.563, 0.5154, 0.8686], ["Tb", 0.3265, 0.3901, 0.801], ["Tb", 0.3267, 0.4538, 0.9345], ["O", 0.6692, 0.848, 0.9625], ["O", 0.315, 0.6465, 0.6537], ["O", 0.9947, 0.5084, 0.9627], ["O", 0.829, 0.518, 0.7016]]}, "definitions": "The barrier for holes is the channel's valence edge less the insulator's, and that for electrons is the insulator's conduction edge less the channel's. By our own rule, the glass's valence edge passes over one filled level for every 20 anions, which in oxides usually puts it 0.2 to 0.7 eV under the highest, and with nitrogen can put it further. Its conduction edge passes over up to as many empty levels that are spread over fewer than ten atoms.", "run_times": ["r²SCAN and HSE06 on the channel's crystal in our DFT code (8 atoms): 8 s on 16 vCPUs (Intel Xeon).", "melt, quench and vibrations of the glass with PET-MAD, 6 runs (115 atoms): 1,170 to 2,497 s each on 4 vCPUs (AMD EPYC, Intel Xeon).", "r²SCAN relaxation of the glass in our DFT code, 6 runs (115 atoms): 179 to 767 s each on 16 vCPUs (Intel Xeon).", "levels of the glass in our DFT code, once with HSE06 and twice with dielectric-dependent PBE0, 6 runs (115 atoms): 615 to 2,242 s each on 16 vCPUs (Intel Xeon).", "melt and quench of the insulator on the channel with PET-MAD, 10 runs (280 atoms): 1,416 to 3,960 s each on 16 vCPUs (AMD EPYC).", "r²SCAN relaxation of the stack in our DFT code, 10 runs (376 atoms): 241 to 422 s each on 16 vCPUs (Intel Xeon)."]}